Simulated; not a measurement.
{"formula": "FeRh4AgGa2", "space_group": "P4/mmm", "property": "plasma frequency and Fermi velocity", "method": {"name": "r²SCAN", "program": "The DFT code and BoltzTraP2 26.3.1", "known_error": "In our tests on 28 metals, its plasma frequencies missed the measured ones by 13% in the median and were mostly too high, most of all in the magnets Fe and FeSn, at 1.7 and 2.6 times the measured."}, "notes": ["BoltzTraP2 interpolated the bands from 180 irreducible k-points. The sums over the Fermi surface are at 300 K, without spin–orbit coupling. The plasma frequency is Drude's, unscreened. All electrons are taken to have one mean free path λ, which isn't calculated. Correlations that make electrons heavier are left out.", "These are the figures of the magnetic order that is given, and can change much with that order.", "The remaining notes are on the crystal's structure and ground state.", "r²SCAN puts the magnetic metals Cr, Fe and Co too low in energy beside many of their compounds, so one that has been made can seem unstable, most of all where that element is among its competing phases.", "r²SCAN can give a metal moments that are too large, or that the real one lacks, and can choose the wrong order."], "structure": {"cell": {"a": 4.248, "c": 6.194}, "sites": [["Fe", "1a", 0, 0, 0], ["Rh", "4i", 0, 0.5, 0.2355], ["Ag", "1d", 0.5, 0.5, 0.5], ["Ga", "1b", 0, 0, 0.5], ["Ga", "1c", 0.5, 0.5, 0]], "relaxed_in": "r²SCAN", "starting_structure": "a calculated one from the Open Quantum Materials Database"}, "values": {"plasma_frequency_eV": 4.54, "rms_fermi_velocity_1e5_m_per_s": 5.74, "resistivity_times_mean_free_path_1e-16_ohm_m2": 16.4, "lowest_plasma_frequency_eV": 4.23, "highest_plasma_frequency_eV": 4.7, "resistivity_times_mean_free_path_along_best_axis_1e-16_ohm_m2": 15.6, "resistivity_times_mean_free_path_along_worst_axis_1e-16_ohm_m2": 18.2, "spin_polarisation_of_current_percent": 47}, "ground_state": {"method": "r²SCAN", "program": "dft", "energy_above_hull_meV_per_atom": 65, "magnetic_order": "ferromagnetic"}, "notes_on_the_results": {"notes": ["The plasma frequency is 4.70 eV in the ab plane and 4.23 along c, with a root mean square of 4.54.", "The resistivity times λ is 15.6 × 10⁻¹⁶ Ω m² in the ab plane and 18.2 along c, with a harmonic mean of 16.4.", "The mean plasma frequency is 3.89 eV for the majority spin and 2.35 eV for the minority spin, which add in squares. In these sums the two spins have 0.12 and 0.22 states per eV and atom, with root-mean-square velocities of 8.27 and 3.68 × 10⁵ m/s. With one relaxation time, the current's spin polarisation is 47%, in favour of the majority spin."]}, "run_times": {"this_property": ["r²SCAN single point with band energies, 3 runs (8 atoms, 768 k-points, spin-polarised): from 13 s (bands at 75 k-points) to 22 s (bands at 320 k-points) on 16 vCPUs (AMD EPYC), summing to 51 s.", "BoltzTraP2, band interpolation and Boltzmann transport, 2 runs (8 atoms, 12 bands): 17 s (75 irreducible k-points) and 17 s (180 irreducible k-points) on 4 vCPUs (AMD EPYC).", "Together these used 16 vCPU-minutes."]}}